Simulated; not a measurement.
{"formula": "CdTa(BF4)F6", "space_group": "P2_1/c", "property": "relaxed structure and formation energy", "method": {"name": "r²SCAN", "program": "dft", "known_error": "On oxides and halides in our tests, it missed measured formation enthalpies by 0.07 eV per atom and volumes by 1% on average. Its competing phases and elements may have used any of our builds. Put on one zero, their energies agreed within 0.13 meV per atom in nine of ten, but about one magnetic run in fifty ended in another state."}, "notes": ["A learned potential took the relaxation's first steps, and DFT finished it. No distortion of lower symmetry was looked for, except any that an order of spins or orbitals brings, so the crystal may be unstable against one.", "The values with spin–orbit coupling rest on a further run, with no atom moved. All the others leave it out.", "The hull is built from a list of measured and predicted phases of these elements, in the same method. Most of those were relaxed by a learned potential and then loosely by DFT, which in a few left the potential's cell as it was.", "In our tests the cohesive energies of 22 transition metals missed by 0.4 eV per atom on average, and a compound carries its elements' errors in proportion.", "A label such as F1 counts that element's sites, in the structure's order.", "Our list of phases has no other structure of this formula, so none was compared.", "The gap of a halide in r²SCAN is typically 25 to 35% too narrow, by our tests."], "values": {"formation_energy_eV_per_atom": -3.16, "energy_above_hull_meV_per_atom": 0, "cohesive_energy_eV_per_atom": 5.01, "band_gap_eV": 6.74, "gap_is_direct": true, "least_direct_gap_eV": 6.74, "density_g_per_cm3": 4.8, "volume_Å3_per_atom": 13.15, "magnetic_order": "none", "formation_energy_with_spin_orbit_eV_per_atom": -3.158, "band_gap_with_spin_orbit_eV": 6.65, "least_direct_gap_with_spin_orbit_eV": 6.66, "dimensions_of_bonding": 3, "is_polar": false, "nearest_neighbours_Å": {"B–F": 1.4, "Ta–F": 1.86, "Cd–F": 2.28}, "neighbours": {"Cd": "8 F at 2.28 to 2.42 Å", "Ta": "6 F at 1.86 to 1.95 Å [TaF₆ octahedron, angles 87 to 94°]", "B": "4 F at 1.40 Å", "F1, F2, F4 and F5": "1 B at 1.40 Å and 1 Cd at 2.28 to 2.34 Å (B–F–Cd 140 to 163°)", "F3, F6, F7 and F10": "1 Ta at 1.92 to 1.95 Å and 1 Cd at 2.28 to 2.42 Å (Ta–F–Cd 148 to 160°)", "F8 and F9": "1 Ta at 1.86 Å"}, "lowest_mixture_of_other_formulas": [{"formula": "CdTa2F12", "space_group": "P-1", "share_of_atoms": 0.577, "formation_energy_eV_per_atom": -3.306, "structure_is_by_analogy": true}, {"formula": "Cd(BF4)2", "space_group": "Pbca", "share_of_atoms": 0.423, "formation_energy_eV_per_atom": -2.943, "structure_is_from": "the Materials Project"}], "energy_above_that_mixture_meV_per_atom": -8}, "structure": {"cell": {"a": 8.256, "b": 9.415, "c": 8.826, "beta": 94.42}, "sites": [["Cd", "4e", 0.1764, 0.0242, 0.281], ["Ta", "4e", 0.3332, 0.0682, 0.7447], ["B", "4e", 0.0694, 0.7305, 0.5072], ["F", "4e", 0.0039, 0.182, 0.3892], ["F", "4e", 0.0508, 0.1554, 0.0793], ["F", "4e", 0.1006, 0.0621, 0.7504], ["F", "4e", 0.16, 0.6849, 0.9145], ["F", "4e", 0.1745, 0.6339, 0.5851], ["F", "4e", 0.2944, 0.0762, 0.5243], ["F", "4e", 0.3237, 0.2249, 0.244], ["F", "4e", 0.3365, 0.6289, 0.2405], ["F", "4e", 0.362, 0.0793, 0.9557], ["F", "4e", 0.4383, 0.5698, 0.78]], "relaxed_in": "r²SCAN", "before_relaxation": {"source": "a calculated one from the Materials Project", "space_group": "P2_1/c", "cell": {"a": 8.453, "b": 9.571, "c": 9.116, "beta": 94.36}, "sites": [["Cd", "4e", 0.1796, 0.0236, 0.2847], ["Ta", "4e", 0.3336, 0.0681, 0.7387], ["B", "4e", 0.066, 0.7297, 0.5049], ["F", "4e", 0.024, 0.1871, 0.4035], ["F", "4e", 0.0366, 0.1495, 0.0907], ["F", "4e", 0.1043, 0.0589, 0.7332], ["F", "4e", 0.1619, 0.6821, 0.9234], ["F", "4e", 0.1661, 0.6387, 0.5925], ["F", "4e", 0.3105, 0.0739, 0.5228], ["F", "4e", 0.3191, 0.2265, 0.2397], ["F", "4e", 0.3397, 0.6279, 0.2375], ["F", "4e", 0.3515, 0.0765, 0.9457], ["F", "4e", 0.4382, 0.5706, 0.773]]}}, "notes_on_the_results": {"notes": ["Through its 8 F, Cd shares corners with 4 Ta and 4 B. Through its 6 F, Ta shares corners with 4 Cd. Through its 4 F, B shares corners with 4 Cd.", "The formation energy is relative to hcp Cd, bcc Ta, α-rhombohedral B and F₂ molecules.", "The relaxed crystal is itself among the listed phases, one from the Materials Project, and the Materials Project or the COD lists a sample in its space group.", "No moments survive from a start with parallel spins.", "The band gap is direct, at Γ. The conduction bands are as low at the zone-boundary point k = (0.5, 0, 0), to within 0.01 eV. Here k is in the reciprocal axes of the conventional cell."]}, "run_times": {"relaxation_and_ground_state": ["The learned potential PET-MAD, first guess at the structure, which DFT may not use (52 atoms): 16 s on 4 vCPUs (AMD EPYC).", "r²SCAN single point, 2 runs (52 atoms): 21 s (16 k-points, spin-polarised) and 21 s (60 k-points) on 16 vCPUs (AMD EPYC).", "r²SCAN single point (52 atoms, 12 k-points): 22 s on 4 vCPUs (AMD EPYC).", "r²SCAN relaxation (52 atoms, 16 k-points, 8 steps): 23 s on 16 vCPUs (AMD EPYC).", "r²SCAN single point with band energies, 2 runs (52 atoms, 16 k-points): 22 s (bands at 16 k-points) and 41 s (bands at 69 k-points) on 16 vCPUs (AMD EPYC).", "r²SCAN+SOC single point with band energies (52 atoms, 12 k-points, bands at 15 k-points): 47 s on 16 vCPUs (AMD EPYC).", "Together these used 49 vCPU-minutes."]}}